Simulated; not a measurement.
{"formula": "Pd8Ge2Bi", "space_group": "C2/m", "property": "Bader charges", "method": {"name": "r²SCAN, with Bader's analysis of the density", "program": "our DFT code", "known_error": "In our tests on over 100 crystals, our DFT code's and VASP's mean charges of an element differed by 0.01 e in the median, and by about 0.3 e at most, in perchlorates, where our DFT code's match a calculation with all the electrons."}, "notes": ["Sites are numbered by element in the order of the structure's list, and are given only where an element's atoms differ by 0.05 e or more.", "A Bader charge is not an oxidation state: in a salt it's usually smaller, and in an alloy it also counts how the atoms share the space.", "Our own script averages the atoms' charges, and gives any maximum of the density on a bond between two like atoms of a non-metal or metalloid to those atoms.", "Electrons between the atoms, as in an electride, count as an atom's unless the density has a maximum there.", "The values leave out spin–orbit coupling."], "values": {"mean_charges_e": {"Pd": -0.2, "Ge": 0.53, "Bi": 0.55}, "charges_of_unlike_sites_e": {"Pd1": -0.2, "Pd2": -0.22, "Pd3": -0.16, "Pd4": -0.23}, "mean_basin_volumes_Å3": {"Pd": 16.5, "Ge": 12.2, "Bi": 20.7}}, "structure": {"cell": {"a": 14.952, "b": 3.935, "c": 6.463, "beta": 111.07}, "sites": [["Pd", "4i", 0.0954, 0, 0.4766], ["Pd", "4i", 0.177, 0, 0.9471], ["Pd", "4i", 0.3068, 0, 0.6984], ["Pd", "4i", 0.4647, 0, 0.2637], ["Ge", "4i", 0.3073, 0, 0.3128], ["Bi", "2a", 0, 0, 0]], "relaxed_in": "r²SCAN", "starting_structure": "a calculated one from the Alexandria database"}, "ground_state": {"method": "r²SCAN", "program": "our DFT code", "energy_above_hull_meV_per_atom": 8, "magnetic_order": "none"}, "run_times": {"this_property": ["Our DFT code, r²SCAN single point with Bader charges (11 atoms, 512 k-points): 23 s on 16 vCPUs (AMD EPYC)."]}}